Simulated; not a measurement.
{"formula": "HfSiO4", "space_group": "I4_1/amd", "property": "a dopant's or impurity's charge states, levels and formation energy", "of": {"defect": "Ce on Hf's site"}, "series": ["Guests on Hf's site in HfSiO4 (I4_1/amd)", "Ce on Hf's site in different crystals"], "results": {"r²SCAN": {"method": {"name": "r²SCAN supercell at one k-point, searched from several starting structures in PBEsol, corrected for its size, and set against HSE06's band edges, with the energies of the states that are stable or nearly so from a larger supercell of 252 atoms", "program": "VASP 6.6.1 for the supercells and the alignment of the band edges, and our DFT code for the host's permittivities, gap in HSE06 and competing phases, with our own scripts for the search, the relaxations and the size correction", "known_error": "Levels of a 4f shell weren't checked against measurement. In r²SCAN, Eu's lay 1.1 and 2.9 eV nearer the valence band, in two crystals, than an empirical model of spectra puts them. Formation energies were checked only for 8 interstitial 3d metals in Si, and were 0.43 eV (16%) from measured ones on average, and mostly too low.", "formation_energies": "They are VASP's, all lowered by 0.15 eV, which is our DFT code's difference from it on single points at a charge of 0, each with its own elements. That is because VASP's PAW files here are lighter."}, "values": {"host_band_gap_in_HSE06_eV": 7.25, "stable_charges": [0, -1], "transition_levels": [{"charges": "0/-1", "above_valence_band_eV": 4.1, "below_conduction_band_eV": 3.15}], "formation_energy_with_fermi_level_at_valence_band_top_eV": {"0": 0.7, "-1": 4.8, "-2": 12.59}, "formation_energy_with_fermi_level_in_mid_gap_eV": 0.7, "growth_for_these_energies": {"favours_the_defect": "most", "chemical_potentials_from_elements_at_0_K_eV": {"Ce": -8.97, "Hf": -9.45}, "in_equilibrium_with": ["solid SiO₂ from the Materials Project", "solid CeO₂ from the Materials Project"]}, "unpaired_electrons": {"0": 0, "-1": 1}}, "bader_charges": {"method": "Bader's partition of r²SCAN's density in our DFT code, on VASP's structures and spins, in units of e. They are usually much smaller than formal charges.", "by_the_cell's_charge": {"0": {"guest": 2.52, "atom_that_it_replaces": 2.81, "nearest_neighbours": [{"element": "O", "count": 8, "mean_charge": -1.5, "in_the_perfect_crystal": -1.53}]}, "−1": {"guest": 2.19, "atom_that_it_replaces": 2.81, "nearest_neighbours": [{"element": "O", "count": 8, "mean_charge": -1.54, "in_the_perfect_crystal": -1.53}]}}}, "second_code": {"method": "Our DFT code repeated the stable states in r²SCAN as single points on VASP's structures and spins, with its own PAW files and its own energies of the elements. It then searched each for a lower electronic state, with the spin free and the atoms held. The structures, the band edges, any change in a larger supercell and any hydrogen-like estimate are taken from the first calculation, so those aren't checked. For a localised carrier only the closed shell at its structure was repeated, since its energy is taken from that.", "levels_above_valence_band": {"(0/−1)": {"VASP_eV": 4.1, "dft_eV": 4.17, "difference_as_percent_of_the_gap": 1.1}}, "formation_energy_from_the_elements_in_mid_gap": {"VASP_eV": 1.33, "dft_eV": 1.18, "difference_as_percent": -11.3}, "search_by_charge": {"0": "It found no state more than 0.05 eV lower.", "−1": "It found no state more than 0.05 eV lower."}}, "g0w0": {"method": "Our DFT code ran G₀W₀ from r²SCAN, without spin–orbit coupling, on the host's own cell, with a k-mesh of 3×3×3, and on the defect's closed shells, with the supercell's 96 sites and one k-point. A closed shell's quasiparticle gives the level with the atoms held, and our own code corrects that for the cell's size, taking its charge as a point. VASP's energy of the relaxation that follows is added where an electron leaves, and subtracted where one arrives. A level that takes several electrons at once is the mean of its steps. These levels weren't converged in the cell's size or checked against measurements, and a d or f level can depend strongly on the functional from which G₀W₀ starts.", "host's_gap_eV": 8.12, "levels": {"(0/−1)": {"r²SCAN's_level_as_percent_of_HSE06's_gap": 57, "doubt": "Our DFT code warned of this quasiparticle, or it mixes several of r²SCAN's orbitals.", "G₀W₀'s_level_above_its_valence_band_eV": 3.84, "as_percent_of_its_gap": 47, "steps": [{"from_charge": 0, "to_charge": -1, "G₀W₀'s_level_with_the_atoms_held_eV": 4.72, "r²SCAN's_relaxation_energy_eV": 0.86, "change_in_a_larger_supercell_eV": -0.02}]}}}}, "HSE06": {"method": {"name": "HSE06 supercell at one k-point, with the atoms relaxed from where r²SCAN left them after a search in PBEsol, and also from where the other hybrid did, and corrected for its size, with r²SCAN's changes of energy in a larger supercell of 252 atoms", "program": "Our DFT code, after the semilocal runs in VASP 6.6.1, with our own scripts for the search, the relaxations and the size correction", "known_error": "Levels of a 4f shell weren't checked against measurement. In r²SCAN, Eu's lay 1.1 and 2.9 eV nearer the valence band, in two crystals, than an empirical model of spectra puts them."}, "values": {"host_band_gap_eV": 7.25, "stable_charges": [0, -1], "further_charges_may_be_stable": true, "transition_levels": [{"charges": "0/-1", "above_valence_band_eV": 3.89, "below_conduction_band_eV": 3.36}], "capture_of_a_carrier": {"charge_before": -1, "captures": "hole", "zero_phonon_line_eV": 3.89, "relaxation_energy_eV": 0.99, "mean_phonon_energy_meV": 89, "huang_rhys_factor": 11.2, "classical_barrier_to_nonradiative_capture_eV": 2.11, "emission_peak_if_radiative_eV": 2.89, "emission_width_at_300_K_eV": 0.72}}}, "DD-RSH-CAM": {"method": {"name": "DD-RSH-CAM supercell at one k-point, with the atoms relaxed from where r²SCAN left them after a search in PBEsol, and corrected for its size, with r²SCAN's changes of energy in a larger supercell of 252 atoms", "program": "Our DFT code, after the semilocal runs in VASP 6.6.1, with our own scripts for the search, the relaxations and the size correction", "known_error": "Levels of a 4f shell weren't checked against measurement. In r²SCAN, Eu's lay 1.1 and 2.9 eV nearer the valence band, in two crystals, than an empirical model of spectra puts them."}, "values": {"host_band_gap_eV": 8.89, "stable_charges": null, "transition_levels": [{"charges": "+1/0", "above_valence_band_eV": null, "below_conduction_band_eV": null}, {"charges": "0/-1", "above_valence_band_eV": 4.98, "below_conduction_band_eV": 3.91}, {"charges": "-1/-2", "above_valence_band_eV": 8.44, "below_conduction_band_eV": 0.45}], "capture_of_a_carrier": {"charge_before": -1, "captures": "hole", "zero_phonon_line_eV": 4.98, "relaxation_energy_eV": 1.08, "mean_phonon_energy_meV": 89, "huang_rhys_factor": 12.2, "classical_barrier_to_nonradiative_capture_eV": 3.5, "emission_peak_if_radiative_eV": 3.9, "emission_width_at_300_K_eV": 0.76}}}}, "formation_energy_from_the_elements_in_mid_gap": {"about": "The guest comes from its element at 0 K, and any atom that it replaces returns to its own, so no compound limits their chemical potentials. The Fermi level is in the middle of HSE06's gap, and each method has its own lowest charge there. The elements have r²SCAN's structures and magnetic orders in each method, but for weak moments and moves worth under 0.05 eV, and any change that r²SCAN found in a larger supercell is added in each. Unless it's noted otherwise, the r²SCAN and rev-vdW-DF2 values are VASP's, shifted by our DFT code's difference from it on single points in r²SCAN. The HSE06 value comes from the same code and supercells as its levels, with no dispersion forces. The rev-vdW-DF2 value comes from single points in VASP on r²SCAN's structures and spins, at each charge within 0.5 eV of the lowest in r²SCAN. HSE06's and rev-vdW-DF2's formation energies haven't been checked against measurements. HSE06's value rests on elemental Ce and Hf, and a hybrid is poorly suited to a metal with partly filled d bands.", "r²SCAN": {"program": "VASP, shifted towards our DFT code", "charge": 0, "energy_eV": 1.18}, "HSE06": {"program": "our DFT code", "charge": 0, "energy_eV": 0.55, "by_charge_with_fermi_level_at_valence_band_top_eV": {"0": 0.55, "−1": 4.43}}, "rev-vdW-DF2": {"program": "VASP, shifted towards our DFT code", "charge": 0, "energy_eV": 1.33}, "agreement": {"on_the_sign": "they agree", "spread_eV": 0.78, "spread_as_percent_of_the_mean_size": 76}}, "explaining_quantities": {"about": "These are for the first supercell, and the charges that came out stable, except those whose energy is only an estimate. Each functional relaxes from the last one's structure, and stops once it's predicted to gain under 8 meV more (16 in r²SCAN, after its first step), so distances may be a few hundredths of an Å off its own minimum, or still the last one's. One k-point can split bonds that should be equal, by as much as 6% for a soft centre in a narrow gap, and so a splitting of that size doesn't show a real distortion. A guest's move off its site may be false too. Orbitals are Kohn–Sham ones at the supercell's one k-point, which misses the band edges, and count from that functional's own valence-band top with no correction for the cell's charge, so they aren't transition levels. The nearest atoms needn't all be bonded.", "host_band_edges_on_r²SCAN's_structure_with_the_mean_potentials_aligned": {"r²SCAN": {"valence_band_top_eV": 0.0, "conduction_band_bottom_eV": 5.95}, "HSE06": {"valence_band_top_eV": -0.82, "conduction_band_bottom_eV": 6.43}}, "host_static_permittivity_in_r²SCAN_principal_values": [11.6, 11.6, 11.6], "r²SCAN": {"moments_and_shares": "within VASP's atomic spheres", "nearest_atoms_of_the_replaced_atom_Å": {"O": [2.11, 2.11, 2.11, 2.11, 2.26, 2.26, 2.26, 2.26]}, "by_charge": {"+1": {"is_settled": false, "nearest_atoms_Å": {"O": [2.2, 2.21, 2.22, 2.23, 2.35, 2.35, 2.38, 2.53]}, "guest_off_its_site_Å": 0.04, "largest_move_of_a_host_atom_Å": 0.23, "percent_of_the_trapped_carrier_on_the_guest": 1}, "0": {"nearest_atoms_Å": {"O": [2.22, 2.22, 2.23, 2.23, 2.38, 2.38, 2.39, 2.39]}, "guest_off_its_site_Å": 0.01, "largest_move_of_a_host_atom_Å": 0.13, "the_cell's_moment_μB": 0, "highest_filled_orbital": {"eV": -0.06, "percent_on_the_guest": 0}, "lowest_empty_orbital": {"eV": 2.19, "percent_on_the_guest": 98}}, "-1": {"nearest_atoms_Å": {"O": [2.29, 2.29, 2.29, 2.3, 2.44, 2.45, 2.47, 2.47]}, "guest_off_its_site_Å": 0.02, "largest_move_of_a_host_atom_Å": 0.2, "the_cell's_moment_μB": 1, "moment_on_the_guest_μB": 0.95, "highest_filled_orbital": {"eV": 4.81, "percent_on_the_guest": 98}, "lowest_empty_orbital": {"eV": 5.81, "percent_on_the_guest": 92}}}}, "HSE06": {"moments_and_shares": "Hirshfeld's and Voronoi's, in our DFT code", "nearest_atoms_of_the_replaced_atom_Å": {"O": [2.12, 2.12, 2.12, 2.12, 2.26, 2.26, 2.26, 2.26]}, "by_charge": {"0": {"nearest_atoms_Å": {"O": [2.21, 2.21, 2.21, 2.21, 2.37, 2.37, 2.37, 2.37]}, "guest_off_its_site_Å": 0.0, "largest_move_of_a_host_atom_Å": 0.11, "the_cell's_moment_μB": 0, "highest_filled_orbital": {"eV": -0.05, "percent_on_the_guest": 0}, "lowest_empty_orbital": {"eV": 4.15, "percent_on_the_guest": 95}}, "-1": {"nearest_atoms_Å": {"O": [2.28, 2.28, 2.28, 2.28, 2.45, 2.45, 2.45, 2.45]}, "guest_off_its_site_Å": 0.0, "largest_move_of_a_host_atom_Å": 0.19, "the_cell's_moment_μB": 1, "moment_on_the_guest_μB": 0.99, "highest_filled_orbital": {"eV": 4.02, "percent_on_the_guest": 96}, "lowest_empty_orbital": {"eV": 7.21, "percent_on_the_guest": 0}}}}, "DD-RSH-CAM": {"moments_and_shares": "Hirshfeld's and Voronoi's, in our DFT code", "nearest_atoms_of_the_replaced_atom_Å": {"O": [2.13, 2.13, 2.13, 2.13, 2.26, 2.26, 2.26, 2.26]}, "by_charge": {"+2": {"is_settled": false, "nearest_atoms_Å": {"O": [2.12, 2.14, 2.22, 2.25, 2.31, 2.33, 2.4, 2.5]}, "guest_off_its_site_Å": 0.23, "largest_move_of_a_host_atom_Å": 0.93, "the_cell's_moment_μB": 0, "highest_filled_orbital": {"eV": -0.07, "percent_on_the_guest": 0}, "lowest_empty_orbital": {"eV": 6.72, "percent_on_the_guest": 66}}, "+1": {"is_settled": false, "nearest_atoms_Å": {"O": [2.18, 2.21, 2.21, 2.23, 2.29, 2.29, 2.38, 2.56]}, "guest_off_its_site_Å": 0.09, "largest_move_of_a_host_atom_Å": 0.23, "the_cell's_moment_μB": 1, "moment_on_the_guest_μB": 0.0, "highest_filled_orbital": {"eV": -0.07, "percent_on_the_guest": 0}, "lowest_empty_orbital": {"eV": 3.25, "percent_on_the_guest": 1}}, "0": {"is_settled": false, "nearest_atoms_Å": {"O": [2.22, 2.22, 2.22, 2.22, 2.36, 2.36, 2.36, 2.36]}, "guest_off_its_site_Å": 0.0, "largest_move_of_a_host_atom_Å": 0.1, "the_cell's_moment_μB": 0, "highest_filled_orbital": {"eV": -0.05, "percent_on_the_guest": 0}, "lowest_empty_orbital": {"eV": 7.3, "percent_on_the_guest": 94}}, "-1": {"is_settled": false, "nearest_atoms_Å": {"O": [2.28, 2.29, 2.29, 2.29, 2.44, 2.44, 2.45, 2.45]}, "guest_off_its_site_Å": 0.01, "largest_move_of_a_host_atom_Å": 0.19, "the_cell's_moment_μB": 1, "moment_on_the_guest_μB": 0.99, "highest_filled_orbital": {"eV": 2.82, "percent_on_the_guest": 95}, "lowest_empty_orbital": {"eV": 8.85, "percent_on_the_guest": 0}}, "-2": {"is_settled": false, "nearest_atoms_Å": {"O": [2.29, 2.29, 2.29, 2.29, 2.44, 2.44, 2.45, 2.45]}, "guest_off_its_site_Å": 0.0, "largest_move_of_a_host_atom_Å": 0.19, "the_cell's_moment_μB": 0, "moment_on_the_guest_μB": 0.99, "highest_filled_orbital": {"eV": 7.1, "percent_on_the_guest": 0}, "lowest_empty_orbital": {"eV": 8.88, "percent_on_the_guest": 0}}}}}, "structure": {"host": {"relaxed_in": "r²SCAN", "relaxed_by": "our DFT code", "origin_choice": 2, "cell": {"a": 6.581, "c": 5.971}, "sites": [["Hf", "4a", 0, 0.75, 0.125], ["Si", "4b", 0, 0.25, 0.375], ["O", "16h", 0, 0.0654, 0.1948]], "starting_structure": "a measured one from the Crystallography Open Database"}, "defect_in_r²SCAN": {"supercell_vectors_Å": [[6.581, -6.581, 5.971], [6.581, 6.581, 5.971], [-6.581, -6.581, 5.971]], "the_16_nearest_atoms_from_the_guest_by_charge_Å": {"+1, not settled": [["O", 2.17, 0.0, -0.36], ["O", -0.06, -2.16, 0.46], ["O", -0.06, 2.17, 0.46], ["O", -2.21, 0.0, -0.33], ["O", -0.01, -1.26, -1.98], ["O", -0.01, 1.26, -1.98], ["O", 1.24, 0.0, 2.04], ["O", -1.31, 0.0, 2.16], ["Si", -0.01, 0.0, -3.0], ["Si", 0.04, 0.0, 3.11], ["Hf", -0.02, -3.32, -1.47], ["Hf", -0.03, 3.32, -1.47], ["Hf", 3.31, 0.0, 1.54], ["Si", 3.34, 0.0, -1.48], ["Si", -3.37, 0.0, -1.46], ["Si", -0.02, -3.36, 1.56]], "0": [["O", 0.0, 2.19, 0.38], ["O", 0.0, -2.19, 0.39], ["O", 2.19, 0.0, -0.4], ["O", -2.19, 0.0, -0.4], ["O", 1.26, 0.0, 2.02], ["O", -1.27, 0.0, 2.02], ["O", 0.0, -1.26, -2.03], ["O", 0.0, 1.26, -2.03], ["Si", 0.0, 0.0, 3.03], ["Si", 0.0, 0.0, -3.05], ["Hf", 3.31, 0.0, 1.51], ["Hf", -3.32, 0.0, 1.5], ["Hf", 0.0, 3.31, -1.51], ["Hf", 0.0, -3.31, -1.51], ["Si", 0.0, -3.36, 1.5], ["Si", 0.0, 3.36, 1.5]], "-1": [["O", -0.01, 2.26, 0.37], ["O", 0.0, -2.26, 0.36], ["O", 2.26, 0.0, -0.4], ["O", -2.27, 0.0, -0.39], ["O", 1.29, -0.01, 2.07], ["O", -1.3, -0.01, 2.08], ["O", -0.01, 1.29, -2.1], ["O", -0.01, -1.3, -2.1], ["Si", -0.01, 0.0, 3.03], ["Si", -0.01, 0.0, -3.07], ["Hf", 3.29, 0.0, 1.48], ["Hf", -3.3, 0.0, 1.48], ["Hf", 0.0, -3.29, -1.51], ["Hf", 0.0, 3.3, -1.52], ["Si", 0.0, -3.39, 1.5], ["Si", 0.0, 3.39, 1.5]]}}}, "notes": {"on all the methods": ["Charges from +2 to −4 were calculated, in a supercell of 96 atoms whose images lie 11.1 Å apart. There, at one mean-value k-point, away from Γ, VASP relaxed 40 defect structures with PBEsol, and then, with r²SCAN, the best at each charge that the defect held. A relaxation stops, often at its first step in the second functional, once it is predicted to gain under 4 meV more in the first or 8 meV in the second (16 after its first step), and that gain is counted. One that runs out of steps may have up to 50 meV left. The size correction (after Kumagai and Oba) uses a static permittivity of 11.6. Of the structures in PBEsol, 8 began from random distortions, at charges of 0 and −1. Where PBEsol left other forms near the best there, the lowest few were relaxed in r²SCAN too. That stage found no clearly lower state that is counted.", "An electron that might trap itself beside it wasn't sought.", "Only the nearest neighbours are listed, so longer bonds may be left out.", "Every value leaves out spin–orbit coupling, which in r²SCAN hardly changes the host's gap.", "The host was relaxed with its symmetry kept. On a coarser k-mesh that both codes took, VASP's gap with the supercell's PAW files differs from our DFT code's in HSE06 by −0.108 eV (−1.5%), and in DD-RSH-CAM by −0.195 eV (−2.2%). The conduction-band bottom is set by our DFT code's gap, so depths below it from VASP's cells would change by as much against VASP's own.", "DD-RSH-CAM's share of exact exchange comes from the electronic permittivity in r²SCAN, and wasn't made self-consistent. Fitted to the screening in the random-phase approximation on r²SCAN's bands, its inverse range is 1.49 Å⁻¹.", "The search can still miss a lower structure. In 91 settled defects of a random sample, twelve further random starting structures at each charge that they held lowered the least energy at some Fermi level by over 0.1 eV in 11, in r²SCAN's first supercell. The median of those falls was 0.4 eV (17% of the gap), and the largest 1.9 eV. Counting unstable charges too, 27 of 424 states fell by over 0.1 eV. This record's values include no such further random structures.", "To scale any error here, 0.1 eV is 1.4% of this crystal's gap in HSE06. The tests and other runs of ours that the methods' notes cite mostly used earlier builds of the programs."], "on r²SCAN": ["Aligned by the mean electrostatic potential, HSE06's valence-band top lies 0.82 eV below r²SCAN's, and its conduction-band bottom 0.48 eV above r²SCAN's, whose gap is 5.95 eV with the supercell's settings. Unless it is said below, a deep level stays put while those edges move, so its depth changes by that edge's shift.", "With r²SCAN, VASP also relaxed the states that are stable or nearly so in a larger supercell, of 252 atoms whose images lie 14.5 Å apart, and corrected them likewise. That changed their energies by −0.10 eV at +1 with the hole trapped, −0.05 eV at 0 and −0.07 eV at −1. The results include those changes, while the structures and the relaxation that follows a capture are the first cell's. Any other charge takes the change of the nearest one that was repeated without a trapped carrier. Counting from the valence-band top, the first cell alone gave (+1/0) at 0.17 eV; (0/−1) at 4.11 eV. Not all of that is settled.", "At a charge of 0, it has 8 O at 2.22 to 2.39 Å, where Hf had 8 O at 2.12 to 2.26 Å. At a charge of −1, with one unpaired electron and 98% of the atoms' spin on one Ce, it has 8 O at 2.29 to 2.47 Å, where Hf had 8 O at 2.12 to 2.26 Å. At a charge of +1 the defect has the localised hole. 37% of its orbital is on one O, with 15% in all on two more O nearby. The first O's bond to Si, of 1.62 Å, lengthens by 0.03 Å, its bond to Hf, of 2.12 Å, lengthens by 0.06 Å, and its bond to Ce, of 2.38 Å, lengthens by 0.15 Å.", "At a charge of +2 it or the atoms near it can rearrange, but the best such structure that was found misses being stable by 0.74 eV where it comes nearest: it has 8 O at 2.14 to 2.53 Å, where Hf had 8 O at 2.12 to 2.26 Å, and 2 O atoms have moved 0.7 to 0.9 Å off their sites, and two O have formed a bond of 1.51 Å.", "At a charge of −1 the defect can capture a hole from the valence-band top, which frees 4.10 eV. Of that relaxation, 0.35 eV is the correction for the cell's size, mostly for the ions' polarisation beyond it. The motion and its forces are only those within the cell. By the forces that set off that motion, the phonons' mean energy is 88 meV, and so the Huang–Rhys factor is 11. That makes the band 0.68 eV wide at half its height in the cold, and 0.70 eV at 300 K. The two states' parabolas cross 2.6 eV up, which is the classical barrier to capture without light. Any error in HSE06's gap passes into these energies. Stiff modes rule the phonons' mean energy, so the Huang–Rhys factor is a lower bound. This isn't the light of a transition within Ce's own d or f shells, which wasn't calculated. The hole is taken from its band's edge, though by this method it first traps itself in this crystal, by 0.36 eV, which would lower the zero-phonon line by as much. In our tests of an earlier version of this method in GaN, emission peaks were 0.15 to 0.9 eV too low, or 4 to 26% of its gap.", "Where Ce has a partly filled d or f shell, its levels are less sure, since r²SCAN misplaces such a shell. Spin–orbit coupling is left out, though it is strong in the f shell of Ce.", "A hole traps itself beside it by 0.22 eV, and in the perfect crystal by 0.36 eV, so the defect hardly binds it, and the energy and levels at a charge of +1 aren't counted.", "These numbers aren't settled, and are only for information. With the Fermi level at the valence-band top, the formation energy came out at 1.23 eV at a charge of +2 and 0.49 eV at +1. A localised carrier's energy is from an orbital of the distorted cell without it, and moves with its band edge from r²SCAN to HSE06. Counted from the valence-band top, the runs put the level (+1/0) at 0.22 eV.", "O₂ is taken as no richer than at 1000 K and 1 bar, and all else is at 0 K. With the Fermi level less than 2.45 eV below the conduction-band bottom its energy is below zero, so it would form until it had pushed the Fermi level back.", "In GaN, two holes that spread as far over their neighbours as this one still came out about 0.2 eV too deep, or 6% of its gap, in the larger supercell. HSE06 often makes so wide a gap too narrow, by a few tenths of an eV or, in the widest, by over 2 eV, so levels may lie further from one edge or both than is given, and one just inside the true gap may be missed. The edges' error also passes into the formation energies of charged states, and of those with a shallow or localised carrier.", "The chemical potentials rest on energies at 0 K in r²SCAN, by our DFT code, of the elements, the host and any competing phases, each relaxed within its symmetry and searched for lower magnetic states in small cells. Those phases were picked from lists of known and predicted crystals by earlier calculations and learned potentials' estimates, so one may have been missed. Unmeasured cells that seem to be only the host with a little of the guest weren't counted.", "The formation energy depends only on the difference between the two chemical potentials, and other pairs may give the same."], "on HSE06": ["Our DFT code then relaxed the perfect cell and seven of the defect's structures in HSE06, on the same lattice. The perfect cell's atoms moved by up to 0.01 Å, which gained 0.07 eV, and the defect's structures were given the same moves beforehand. The valence-band top and the gap of 7.24 eV are HSE06's by our DFT code for the crystal's own cell, whose atoms were relaxed likewise, but on a k-mesh and with its symmetry kept. That hardly changed the gap.", "The study in r²SCAN has these doubts. A hole traps itself beside it by 0.22 eV, and in the perfect crystal by 0.36 eV, so the defect hardly binds it, and the energy and levels at a charge of +1 aren't counted. The hybrid started only from its structures and what those became in the other hybrid, so a level beside a charge of +1 isn't settled here either.", "At each structure's end our DFT code searched for a lower electronic state, with the net spin free. The atoms were held in that search, so it can miss a state that is lower only once they have moved. At a charge of −2 it found a state 1.34 eV lower, with a net moment of 2.0 μB, which isn't counted, since a carrier is in a band or a wide orbital there, which gains too much by exchange with itself in so small a cell.", "At a charge of +1 the defect was also relaxed from the structure and spin that it has in DD-RSH-CAM, which gave no clearly lower state that it holds tightly. At a charge of −2 the defect was also relaxed from the structure and spin that it has in DD-RSH-CAM, which gave no clearly lower state that it holds tightly.", "With r²SCAN, VASP also relaxed the states that are stable or nearly so in a larger supercell, of 252 atoms whose images lie 14.5 Å apart, and corrected them likewise. That changed their energies by −0.10 eV at +1, −0.05 eV at 0 and −0.07 eV at −1. HSE06 wasn't run in that cell, and its energies at those charges are given the same changes. Any other charge takes the change of the nearest one that was repeated without a trapped carrier. Where its own hole is spread and not trapped, that state takes the change of the one without it.", "As the Fermi level rises through the gap, the defect's charge goes from 0 to −1. (0/−1) lies 3.89 eV above the valence-band top and 3.36 eV below the conduction-band bottom. No positive state was found to be stable in the gap (though the crossing (+2/0) lies only 0.14 eV inside the valence band).", "Counting from the valence-band top, the study from r²SCAN's energies, in the same gap, has (+1/0) at 0.22 eV; (0/−1) at 4.10 eV. That study's energy at a charge of +1 isn't plain r²SCAN's, whose self-interaction tends to spread a carrier. The trapped hole's energy is taken from its orbital, as calculated in the same structure without that carrier. Not all of that study's levels are settled.", "At a charge of 0, it has 8 O at 2.21 to 2.37 Å, where Hf had 8 O at 2.12 to 2.26 Å. At a charge of −1, with one unpaired electron and 99% of the atoms' spin on one Ce, it has 8 O at 2.28 to 2.45 Å, where Hf had 8 O at 2.12 to 2.26 Å.", "At a charge of +2 it can rearrange, but the best such structure that was found misses being stable by 0.27 eV where it comes nearest: it has 8 O at 2.12 to 2.52 Å, where Hf had 8 O at 2.12 to 2.26 Å, and 2 O atoms have moved 0.7 to 0.9 Å off their sites, and two O have formed a bond of 1.46 Å.", "In HSE06 some of the charge is in a band at a charge of +1, so that state is left out.", "The defect's own relaxation in HSE06 gained 0.08 eV at +2, 0.06 eV at 0, 0.04 eV at −1 and 0.04 eV at −2.", "At a charge of −1 the defect can capture a hole from the valence-band top, which frees 3.89 eV. The atoms then move, by 1.2 amu^½ Å in mass-weighted distance, and give 0.99 eV to phonons, so the emission peaks at 2.89 eV. Of that relaxation, 0.37 eV is the correction for the cell's size, mostly for the ions' polarisation beyond it. The motion and its forces are only those within the cell. By the forces that set off that motion, the phonons' mean energy is 89 meV, and so the Huang–Rhys factor is 11. That makes the band 0.70 eV wide at half its height in the cold, and 0.72 eV at 300 K. The two states' parabolas cross 2.1 eV up, which is the classical barrier to capture without light. Any error in HSE06's gap passes into these energies. Stiff modes rule the phonons' mean energy, so the Huang–Rhys factor is a lower bound. This isn't the light of a transition within Ce's own d or f shells, which wasn't calculated. This hybrid's light, as it's calculated here, wasn't checked against measurement.", "Where Ce has a partly filled d or f shell, its levels are less sure, since its starting structures and spins come from semilocal functionals, and a hybrid too can misplace such a shell. Spin–orbit coupling is left out, though it is strong in the f shell of Ce.", "HSE06 often makes so wide a gap too narrow, by a few tenths of an eV or, in the widest, by over 2 eV, so levels may lie further from one edge or both than is given, and one just inside the true gap may be missed."], "on DD-RSH-CAM": ["Our DFT code then relaxed the perfect cell and five of the defect's structures in DD-RSH-CAM, on the same lattice. The perfect cell's atoms moved by up to 0.01 Å, which gained 0.30 eV, and the defect's structures were given the same moves beforehand. The valence-band top and the gap of 8.89 eV are DD-RSH-CAM's by our DFT code for the crystal's own cell, whose atoms were relaxed likewise, but on a k-mesh and with its symmetry kept. That narrowed the gap by 0.03 eV. DD-RSH-CAM's share of exact exchange falls from 100% at short range to 27% at long range, which is the inverse of the crystal's electronic permittivity, and is half way between at 0.3 Å. Where a band edge is made of d levels whose shell isn't full, DD-RSH-CAM's gap can be far too wide: by 1 to 3 eV in the monoxides from MnO to NiO (Liu et al., 2020, J. Phys.: Condens. Matter 32, 015502). In our tests it is 0.7 eV too wide in TiO₂, whose shell is empty, and in LiCoO₂, whose cobalt has no moment, it is 6.5 eV where HSE06 gives 4.2.", "The study in r²SCAN has these doubts. A hole traps itself beside it by 0.22 eV, and in the perfect crystal by 0.36 eV, so the defect hardly binds it, and the energy and levels at a charge of +1 aren't counted. The hybrid started only from its structures, so a level beside a charge of +1 isn't settled here either.", "At a charge of +2, some of the holes are in a bond between the host's own O atoms. In DD-RSH-CAM the lowest such bond that we found in the perfect crystal, calculated likewise, has its own level (+2/0) 0.98 eV above the valence-band top. The defect's state in DD-RSH-CAM lies 0.31 eV higher than it would with such holes in such bonds far away (by that bond's energy in the first supercell), so they are taken as the host's, and that method counts no charge from +2 up. Whether a charge more positive than +1 is stable isn't known.", "At each structure's end our DFT code searched for a lower electronic state, with the net spin free. The atoms were held in that search, so it can miss a state that is lower only once they have moved. At a charge of −2 the state that counts is that search's, with opposed moments and no net spin, and lies 2.81 eV below the state with no net spin from which the search began, which is part of its gain on relaxing.", "With r²SCAN, VASP also relaxed the states that are stable or nearly so in a larger supercell, of 252 atoms whose images lie 14.5 Å apart, and corrected them likewise. That changed their energies by −0.10 eV at +1, −0.05 eV at 0 and −0.07 eV at −1. DD-RSH-CAM wasn't run in that cell, and its energies at those charges are given the same changes. Any other charge takes the change of the nearest one that was repeated without a trapped carrier. Where its own hole is spread and not trapped, that state takes the change of the one without it.", "As the Fermi level rises through the gap, the defect's charge seems to go from +2 to +1, then 0, then −1, then −2. (+2/+1) isn't settled, and came out 0.76 eV above the valence-band top and 8.13 eV below the conduction-band bottom. (+1/0) isn't settled, and came out 0.97 eV above the valence-band top and 7.93 eV below the conduction-band bottom. (0/−1) lies 4.98 eV above the valence-band top and 3.91 eV below the conduction-band bottom. (−1/−2) lies 8.44 eV above the valence-band top and 0.45 eV below the conduction-band bottom.", "Counting from the valence-band top, the study from r²SCAN's energies, in HSE06's gap of 7.2 eV, has (+1/0) at 0.22 eV; (0/−1) at 4.10 eV. That puts (+1/0) 7.03 eV and (0/−1) 3.15 eV below HSE06's conduction-band bottom. That study's energy at a charge of +1 isn't plain r²SCAN's, whose self-interaction tends to spread a carrier. The trapped hole's energy is taken from its orbital, as calculated in the same structure without that carrier. Not all of that study's levels are settled.", "At a charge of 0, it has 8 O at 2.22 to 2.36 Å, where Hf had 8 O at 2.13 to 2.26 Å. At a charge of +1, with one unpaired electron and 84% of the atoms' spin on one O, it has 8 O at 2.18 to 2.56 Å, where Hf had 8 O at 2.13 to 2.26 Å. At a charge of −1, with one unpaired electron and 99% of the atoms' spin on one Ce, it has 8 O at 2.28 to 2.45 Å, where Hf had 8 O at 2.13 to 2.26 Å. At a charge of +2, it has 8 O at 2.12 to 2.50 Å, where Hf had 8 O at 2.13 to 2.26 Å, and one O atom has moved 0.9 Å off its site, and two O have formed a bond of 1.43 Å. At a charge of −2, it has 8 O at 2.29 to 2.45 Å, where Hf had 8 O at 2.13 to 2.26 Å.", "The defect's own relaxation in DD-RSH-CAM gained 0.15 eV at +2, 0.33 eV at +1, 0.06 eV at 0, 0.03 eV at −1 and 2.86 eV at −2.", "At a charge of −1 the defect can capture a hole from the valence-band top, which frees 4.98 eV. The atoms then move, by 1.2 amu^½ Å in mass-weighted distance, and give 1.08 eV to phonons, so the emission peaks at 3.90 eV. Of that relaxation, 0.38 eV is the correction for the cell's size, mostly for the ions' polarisation beyond it. The motion and its forces are only those within the cell. By the forces that set off that motion, the phonons' mean energy is 89 meV, and so the Huang–Rhys factor is 12. That makes the band 0.73 eV wide at half its height in the cold, and 0.76 eV at 300 K. The two states' parabolas cross 3.5 eV up, which is the classical barrier to capture without light. Any error in DD-RSH-CAM's gap passes into these energies. Stiff modes rule the phonons' mean energy, so the Huang–Rhys factor is a lower bound. This isn't the light of a transition within Ce's own d or f shells, which wasn't calculated. This hybrid's light, as it's calculated here, wasn't checked against measurement.", "Where Ce has a partly filled d or f shell, its levels are less sure, since its starting structures and spins come from semilocal functionals, and a hybrid too can misplace such a shell. Spin–orbit coupling is left out, though it is strong in the f shell of Ce.", "In the study in r²SCAN, the last electron at a charge of −2 is bound hardly more deeply, if at all, than one that traps itself in the perfect crystal, which gains 0.55 eV with its self-interaction avoided. So it may belong or pass to the host, and that charge may not be stable.", "The search can miss holes that are trapped on separate anions, and the hybrid was given a further start for them only where its notes say so, on one choice of atoms. So a state with several holes may lie lower than any here, by some tenths of an eV or more, which would move or add levels on the valence band's side.", "This Ce has no valence electron left to give once the defect's charge is 0, so at +2 the further holes are on the host's atoms."]}, "run_times": ["HSE06 single point, with a search for lower states, in our DFT code, 2 runs (96 atoms): 276 to 658 s each on 8 vCPUs (AMD EPYC).", "HSE06 relaxation, with a search for lower states, in our DFT code, 8 runs (96 atoms): 410 to 8,038 s each on 8 vCPUs (AMD EPYC, Intel Xeon).", "HSE06 band edges of the host in our DFT code (12 atoms): 18 s on 16 vCPUs (AMD EPYC).", "HSE06 relaxation of the host's own cell in our DFT code (12 atoms): 39 s on 8 vCPUs (AMD EPYC).", "HSE06 band edges of the host in our DFT code (12 atoms): 88 s on 8 vCPUs (Intel Xeon).", "DD-RSH-CAM single point, with a search for lower states, in our DFT code, 2 runs (96 atoms): 522 to 839 s each on 8 vCPUs (AMD EPYC).", "DD-RSH-CAM relaxation, with a search for lower states, in our DFT code, 6 runs (96 atoms): 620 to 17,966 s each on 8 vCPUs (AMD EPYC, Intel Xeon).", "DD-RSH-CAM band edges of the host in our DFT code (12 atoms): 33 s on 16 vCPUs (AMD EPYC).", "DD-RSH-CAM relaxation of the host's own cell in our DFT code (12 atoms): 637 s on 8 vCPUs (Intel Xeon).", "DD-RSH-CAM band edges of the host in our DFT code (12 atoms): 148 s on 8 vCPUs (Intel Xeon).", "HSE06 single point of a reference in our DFT code, 2 runs (1 to 2 atoms): 25 to 61 s each on 8 vCPUs (AMD EPYC).", "r²SCAN single point, with a search for lower states, in our DFT code, 4 runs (96 atoms): 58 to 185 s each on 8 vCPUs (AMD EPYC).", "r²SCAN single point of a reference in our DFT code, 2 runs (1 to 2 atoms): 3 to 7 s each on 8 vCPUs (AMD EPYC).", "G₀W₀ of the host in our DFT code (12 atoms): 10 s on 16 vCPUs (AMD EPYC).", "G₀W₀ of a doped supercell in our DFT code (96 atoms): 113 s on 16 vCPUs (Intel Xeon)."]}